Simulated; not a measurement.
{"formula": "LiUSn2S5", "space_group": "Cmc2_1", "property": "magnetic ordering temperature, exchange couplings and magnons", "method": {"name": "r²SCAN+rVV10 fit to collinear orders' energies, with a classical Monte Carlo", "program": "The DFT code and UppASD 6.0.2", "known_error": "Our tests had too few crystals with such spins to give its error."}, "notes": ["The couplings are from the energies of collinear orders, with the relaxed crystal held. 10 runs were made, in cells of up to 36 atoms. The k-meshes have 24 to 81 points.", "The Curie–Weiss temperature is much rougher than an ordering temperature, and can have the wrong sign where couplings compete.", "With the same couplings, quantum spins S would have mean-field and Curie–Weiss temperatures (S + 1)/S times as large as these classical ones.", "The remaining notes are on the crystal's structure and ground state.", "A partly filled 5f shell has several states in r²SCAN, and a calculation can end in one that is up to 0.1 eV per atom above the lowest, with another gap and another ranking of the magnetic orders.", "The ground state's moments on uranium are the spins alone, without the orbital moments that spin–orbit coupling brings. The real moments on uranium, and their order, may be quite different, or they may vanish.", "r²SCAN puts the filled 5f levels of uranium too high and the empty ones too low, so the real gap may be much wider than r²SCAN's.", "The ground state's band edges weren't searched for again with spin–orbit coupling, so its gap with that may be too wide. The ground state's two gaps alone don't show whether spin–orbit coupling has inverted the bands.", "r²SCAN+rVV10 can choose the wrong magnetic order, or give one to a crystal that really has none."], "caution": "Some of these results are doubtful; see the notes after them.", "values": {"neel_temperature_K": null}, "structure": {"cell": {"a": 3.973, "b": 17.21, "c": 12.738}, "sites": [["Li", "4a", 0, 0.0546, 0], ["U", "4a", 0, 0.2848, 0.4298], ["Sn", "4a", 0, 0.3952, 0.8073], ["Sn", "4a", 0, 0.4057, 0.1795], ["S", "4a", 0, 0.0044, 0.175], ["S", "4a", 0, 0.1322, 0.4459], ["S", "4a", 0, 0.1978, 0.0595], ["S", "4a", 0, 0.2353, 0.7932], ["S", "4a", 0, 0.4334, 0.3916]], "relaxed_in": "r²SCAN+rVV10", "starting_structure": "a calculated one from the Alexandria database"}, "ground_state": {"method": "r²SCAN+rVV10", "program": "dft", "energy_above_hull_meV_per_atom": 81, "magnetic_order": "antiferromagnetic"}, "notes_on_the_results": {"notes": ["Because of the f moments of U, none of the figures below is given as a value.", "They are fitted to E = −Σ J e·e over pairs of unit vectors, so a positive J favours parallel spins. There are 3 couplings, out to 8.8 Å, which take in those of longer bonds. Of the couplings, 2 are too small to tell from none, and taken as none. The fit has no separate term for one bond within that reach, at 7.95 Å, so its coupling is either missing or taken in by others. The model lacks a coupling between spins two steps apart along a row of neighbours, at 7.9 Å, which no order in a merely doubled cell can show. The fit misses the energies by 0.20 meV per spin, where those energies span 6.6 meV per spin. So large a misfit could hide weak couplings that matter, so the results are rough. The spins are U 1.0 μB, by the orders' net moments. Spin–orbit coupling is left out, and the functional describes the f moments of U badly, so what follows may be far from the truth.", "The chief couplings in meV, each with the first atom's number of such neighbours and how their spins lie: U–U −3.30 (2 at 3.97 Å, opposed).", "All of one atom's couplings add up to: U +6.59 meV. In such a sum each counts as positive where it favours this order. In the model, parallel spins lie 6.6 meV per spin above this order, with the structure held.", "In the model this order is stable against every small turn, so no spiral, canting or other order lies lower. But the coupling that the model lacks, two steps along a row, can turn such an order into a spiral, and usually lowers the ordering temperature. So a spiral isn't ruled out for the crystal.", "In a classical Monte Carlo (UppASD) it orders at 0.64 K, against 26 K in mean field. Its couplings of over a twentieth of the strongest join the spins only into chains. The Monte Carlo's figure then rests on what little holds the order together, and on the shape of the sample that was simulated, so it isn't given as a value. Whether and where the real crystal orders would also depend on quantum fluctuations and on the anisotropy, which is left out. The Curie–Weiss temperature is −26 K for these classical spins.", "Magnons, by UppASD's linear spin-wave theory without anisotropy: their band is 13 meV wide, and long waves travel at 7.8 km/s in the fastest direction. The long waves' speed in the slowest direction couldn't be settled."]}, "run_times": {"this_property": ["r²SCAN+rVV10 single point, 10 runs (spin-polarised): from 28 s (18 atoms, 81 k-points) to 61 s (36 atoms, 24 k-points) on 16 vCPUs (Intel Xeon), summing to 6.8 min.", "UppASD, classical Heisenberg Monte Carlo temperature scan with the model's ground state and spin waves (4 spins and 4 couplings per cell, supercells of some thousands of spins): 29 s on 16 vCPUs (AMD EPYC).", "Together these used 1.9 vCPU-hours."]}}